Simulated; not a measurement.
{"formula": "Sr2CaReO6", "space_group": "P2_1/c", "property": "relaxed structure and formation energy", "method": {"name": "r²SCAN", "program": "dft", "known_error": "On oxides and halides in our tests, it missed measured formation enthalpies by 0.07 eV per atom and volumes by 1% on average. Its competing phases and elements may have used any of our builds. Put on one zero, their energies agreed within 0.13 meV per atom in nine of ten, but about one magnetic run in fifty ended in another state."}, "notes": ["A learned potential took the relaxation's first steps, and DFT finished it. No distortion of lower symmetry was looked for, except any that an order of spins or orbitals brings, so the crystal may be unstable against one.", "The values with spin–orbit coupling rest on a further run, with no atom moved and the spins started along c. All the others leave it out.", "The hull is built from a list of measured and predicted phases of these elements, in the same method. Most of those were relaxed by a learned potential and then loosely by DFT, which in a few left the potential's cell as it was.", "In our tests the cohesive energies of 22 transition metals missed by 0.4 eV per atom on average, and a compound carries its elements' errors in proportion.", "A label such as O1 counts that element's sites, in the structure's order.", "The formation energy is relative to fcc Sr (ferromagnetic in r²SCAN, unlike the real metal; the moments lower that metal by about 8 meV per Sr atom), fcc Ca, hcp Re and O₂ molecules.", "Our list of phases has no other structure of this formula, so none was compared.", "Without a U, r²SCAN can turn an insulating oxide or halide with moments into a metal.", "The magnetic orders were compared without spin–orbit coupling, which is strong on Re, and can change which is lowest.", "r²SCAN can give a metal moments that are too large, or that the real one lacks, and can choose the wrong order."], "caution": "Some of these results are doubtful; see the notes after them.", "values": {"formation_energy_eV_per_atom": -2.757, "energy_above_hull_meV_per_atom": 0, "cohesive_energy_eV_per_atom": 5.78, "band_gap_eV": 0.0, "states_at_fermi_level_per_eV_per_atom": 0.12, "unenhanced_sommerfeld_coefficient_mJ_per_K2_per_mol_of_atoms": 0.28, "density_g_per_cm3": 6.01, "volume_Å3_per_atom": 13.76, "magnetic_order": "ferromagnetic", "kind_of_order_is_decided_in_this_method": false, "net_moment_μB_per_formula_unit": 1.0, "formation_energy_with_spin_orbit_eV_per_atom": -2.754, "band_gap_with_spin_orbit_eV": 0.0, "states_at_fermi_level_with_spin_orbit_per_eV_per_atom": 0.15, "dimensions_of_bonding": 3, "is_polar": false, "nearest_neighbours_Å": {"Re–O": 1.89, "Ca–O": 2.27, "Sr–O": 2.51}, "neighbours": {"Sr": "8 O at 2.51 to 2.85 Å [2 more O at 3.30 to 3.34 Å]", "Ca": "6 O (2 at 2.27, 2 at 2.28 and 2 at 2.30 Å) [CaO₆ octahedron]", "Re": "6 O (2 at 1.89, 2 at 1.93 and 2 at 1.94 Å) [ReO₆ octahedron]", "O1": "1 Re at 1.93 Å, 1 Ca at 2.27 Å and 2 Sr at 2.51 and 2.59 Å", "O2": "1 Re at 1.89 Å, 1 Ca at 2.30 Å and 3 Sr (1 at 2.55, 1 at 2.82 and 1 at 2.85 Å)", "O3": "1 Re at 1.94 Å, 1 Ca at 2.28 Å and 3 Sr (1 at 2.53, 1 at 2.78 and 1 at 2.85 Å)"}, "shortest_distances_of_other_pairs_Å": {"Sr–Re": 3.36, "Sr–Ca": 3.37}, "lowest_mixture_of_other_formulas": [{"formula": "Sr5Re2O12", "space_group": "R-3c", "share_of_atoms": 0.633, "formation_energy_eV_per_atom": -2.682, "structure_is_from": "the Materials Project"}, {"formula": "CaO", "space_group": "Fm-3m", "share_of_atoms": 0.2, "formation_energy_eV_per_atom": -3.219, "structure_is_from": "the Materials Project"}, {"formula": "SrReO3", "space_group": "C2/m", "share_of_atoms": 0.167, "formation_energy_eV_per_atom": -2.375, "structure_is_by_analogy": true}], "energy_above_that_mixture_meV_per_atom": -19}, "structure": {"cell": {"a": 5.739, "b": 5.842, "c": 9.964, "beta": 124.56}, "sites": [["Sr", "4e", 0.2581, 0.0428, 0.751], ["Ca", "2a", 0, 0, 0], ["Re", "2d", 0.5, 0, 0.5], ["O", "4e", 0.1949, 0.0229, 0.272], ["O", "4e", 0.267, 0.6831, 0.0347], ["O", "4e", 0.3607, 0.2283, 0.0451]], "relaxed_in": "r²SCAN", "before_relaxation": {"source": "a calculated one from the Materials Project", "space_group": "P2_1/c", "cell": {"a": 5.837, "b": 5.901, "c": 10.099, "beta": 125.1}, "sites": [["Sr", "4e", 0.2581, 0.0402, 0.7504], ["Ca", "2a", 0, 0, 0], ["Re", "2d", 0.5, 0, 0.5], ["O", "4e", 0.1907, 0.0227, 0.2728], ["O", "4e", 0.2741, 0.6886, 0.0408], ["O", "4e", 0.361, 0.231, 0.0451]]}}, "measured": ["Measurements find no magnetic order, by neutron scattering, on a polycrystal (with spins frozen as a glass; Wiebe et al., Physical Review B, 2002)."], "notes_on_the_results": {"notes": ["The states at the Fermi level are averaged over about 0.1 eV. Its bands overlap so little that this average may be what gives it most of them, so they and the Sommerfeld coefficient are only rough.", "Through its 8 O, Sr shares faces with 1 Ca and 1 Re, edges with 4 Sr, 2 Ca and 2 Re, and corners with 6 Sr, 1 Ca and 1 Re. Through its 6 O, Ca shares faces with 2 Sr, edges with 4 Sr, and corners with 2 Sr and 6 Re. Through its 6 O, Re shares faces with 2 Sr, edges with 4 Sr, and corners with 2 Sr and 6 Ca.", "The relaxed crystal is itself among the listed phases, one from the Materials Project, and the Materials Project or the COD lists a sample in its space group.", "The magnetic order is undecided, since the lowest states are too close to rank with confidence.", "Any gap is under 0.05 eV, as the valence and conduction bands touch or nearly do.", "With spin–orbit coupling it has no gap, as the valence and conduction bands, of both spins together, overlap by at least 0.06 eV. Without it there is none, as they overlap by at least 0.02 eV. The two overlaps come from different k-points, so a change in them needn't all be the coupling's."]}, "run_times": {"relaxation_and_ground_state": ["r²SCAN single point, 2 runs (20 atoms): 17 s (96 k-points, light settings) and 26 s (36 k-points, spin-polarised) on 4 vCPUs (AMD EPYC).", "r²SCAN single point, 17 runs (spin-polarised): from 12 s (20 atoms, 96 k-points, light settings) to 1.9 min (40 atoms, 168 k-points) on 16 vCPUs, summing to 12 min.", "r²SCAN relaxation, 2 runs (spin-polarised): 1.8 min (20 atoms, 150 k-points, 10 steps) and 1.8 min (40 atoms, 168 k-points, 6 steps) on 16 vCPUs.", "r²SCAN single point with band energies, 3 runs (20 atoms, 336 k-points, spin-polarised): from 34 s (bands at 20 k-points) to 96 s (bands at 256 k-points) on 16 vCPUs (AMD EPYC), summing to 2.7 min.", "r²SCAN single point with density of states (20 atoms, 64 k-points, 512-point k-mesh for the density of states, spin-polarised): 29 s on 16 vCPUs (AMD EPYC).", "r²SCAN+SOC single point with density of states (20 atoms, 64 k-points, 512-point k-mesh for the density of states): 6.0 min on 16 vCPUs (AMD EPYC).", "r²SCAN+SOC single point with band energies (20 atoms, 64 k-points, bands at 21 k-points): 2.9 min on 16 vCPUs (AMD EPYC).", "Together these used 7.3 vCPU-hours."]}}